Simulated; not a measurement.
{"formula": "Au2PdIn", "space_group": "P4/mmm", "property": "surface energy and work function", "of": {"face": "(1 0 0)", "termination": "half a plane of AuIn, with AuPd at 2.04 Å beneath it as cut"}, "method": {"name": "r²SCAN on a slab", "program": "dft", "known_error": "In our r²SCAN tests, work functions were 0.2 eV too low on average and up to 0.7 (37 faces of 16 crystals), and five elements' mean surface energies within 21% of measurement; compounds' are untested."}, "notes": ["The surface stress is rough: in our test on one face of a metal, it went from 0.8 to 1.9 N/m with the mesh and the thickness.", "The cut leaves half of one plane on each side, and a face that ends in a whole plane can have very different values.", "The cut breaks 23.3 Au–In (2.93 Å), 11.7 Au–Au (2.88 Å), 11.7 Au–Pd (2.93 Å) and 11.7 Pd–In (2.88 Å) bonds per nm², for the two new faces together.", "The slab is bare and stoichiometric. A learned potential (PET-OMat) chose its cut and starting positions, from which r²SCAN relaxed it. A reconstruction may have been missed, and no other thickness was tried.", "The values leave out spin–orbit coupling."], "structure": {"cell": {"a": 4.073, "c": 4.21}, "sites": [["Au", "2e", 0, 0.5, 0.5], ["Pd", "1a", 0, 0, 0], ["In", "1c", 0.5, 0.5, 0]], "relaxed_in": "r²SCAN", "starting_structure": "a calculated one from the Alexandria database", "slab": {"atoms": 32, "thickness_A": 16.3, "surface_cell": {"a": 5.86, "b": 5.86, "gamma": 88.1}}}, "values": {"surface_energy_J_per_m2": 1.1, "work_function_eV": 4.4, "tensile_surface_stress_averaged_over_directions_N_per_m": 1.7, "outer_atoms_move_out_from_slab_middle_A": {"Au": -0.28, "In": -0.18}}, "ground_state": {"method": "r²SCAN", "program": "dft", "energy_above_hull_meV_per_atom": 2, "magnetic_order": "none"}, "notes_on_the_results": {"notes": ["Another cut of this face gives 1.12 J/m², as the mean of its two sides."]}, "run_times": {"this_property": ["The learned potential PET-OMat, first guess at the structure, which DFT may not use (4 atoms): 9 s on 4 vCPUs (AMD EPYC).", "The learned potential PET-OMat, screening and relaxations of candidate slabs, 3 runs (at most 112 atoms): from 33 s (1 face) to 89 s (13 faces) on 16 vCPUs (AMD EPYC), summing to 2.6 min.", "r²SCAN relaxation in a fixed cell, 4 runs (cell with vacuum): from 28 s (32 atoms, 49 k-points, 5 steps) to 70 s (28 atoms, 49 k-points, 4 steps) on 16 vCPUs, summing to 3.1 min.", "r²SCAN single point, 4 runs: from 16 s (8 atoms, 1,600 k-points) to 40 s (16 atoms, 182 k-points, cell with vacuum) on 16 vCPUs, summing to 1.9 min.", "r²SCAN single point, 4 runs: from 19 s (4 atoms, 3,136 k-points) to 98 s (4 atoms, 2,800 k-points) on 4 vCPUs (Intel Xeon), summing to 4.0 min.", "Together these used 2.3 vCPU-hours.", "These runs were for 4 cuts of its faces together."]}}